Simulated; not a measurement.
{"formula": "Sc2Hf3Fe2", "space_group": "C2/m", "property": "plasma frequency and Fermi velocity", "method": {"name": "r²SCAN", "program": "The DFT code and BoltzTraP2 26.3.1", "known_error": "In our tests on 28 metals, its plasma frequencies missed the measured ones by 13% in the median and were mostly too high, most of all in the magnets Fe and FeSn, at 1.7 and 2.6 times the measured."}, "notes": ["BoltzTraP2 interpolated the bands from 448 irreducible k-points. The sums over the Fermi surface are at 300 K, without spin–orbit coupling. The plasma frequency is Drude's, unscreened. All electrons are taken to have one mean free path λ, which isn't calculated. Correlations that make electrons heavier are left out.", "These are the figures of the magnetic order that is given, and can change much with that order.", "The remaining notes are on the crystal's structure and ground state.", "r²SCAN puts the magnetic metals Cr, Fe and Co too low in energy beside many of their compounds, so one that has been made can seem unstable, most of all where that element is among its competing phases.", "r²SCAN can give a metal moments that are too large, or that the real one lacks, and can choose the wrong order."], "values": {"plasma_frequency_eV": 2.26, "rms_fermi_velocity_1e5_m_per_s": 2.2, "resistivity_times_mean_free_path_1e-16_ohm_m2": 22.5, "lowest_plasma_frequency_eV": 1.4, "highest_plasma_frequency_eV": 2.72, "resistivity_times_mean_free_path_along_best_axis_1e-16_ohm_m2": 16.2, "resistivity_times_mean_free_path_along_worst_axis_1e-16_ohm_m2": 51.5}, "structure": {"cell": {"a": 11.033, "b": 3.334, "c": 8.21, "beta": 116.68}, "sites": [["Sc", "4i", 0.3435, 0, 0.1897], ["Hf", "2a", 0, 0, 0], ["Hf", "4i", 0.1176, 0, 0.4377], ["Fe", "4i", 0.3259, 0, 0.7613]], "relaxed_in": "r²SCAN", "starting_structure": "a calculated one from the Alexandria database"}, "ground_state": {"method": "r²SCAN", "program": "dft", "energy_above_hull_meV_per_atom": 111, "magnetic_order": "antiferromagnetic"}, "notes_on_the_results": {"notes": ["The plasma frequency is 2.72 eV along b, 2.45 at 5° from the normal to the ab plane and 1.40 at 5° from a, with a root mean square of 2.26. On their own k-mesh, these sums have 0.78 states per eV and atom at the Fermi level.", "The resistivity times λ is 16.2 × 10⁻¹⁶ Ω m² along b, 19.1 at 6° from the normal to the ab plane and 51.5 at 6° from a, with a harmonic mean of 22.5."]}, "run_times": {"this_property": ["r²SCAN single point with band energies, 3 runs (7 atoms, 735 k-points, spin-polarised): from 57 s (bands at 144 k-points) to 72 s (bands at 320 k-points) on 16 vCPUs (AMD EPYC), summing to 3.2 min.", "BoltzTraP2, band interpolation and Boltzmann transport, 2 runs (7 atoms, 10 bands): 3 s (144 irreducible k-points) and 4 s (448 irreducible k-points) on 4 vCPUs (AMD EPYC).", "Together these used 52 vCPU-minutes."]}}